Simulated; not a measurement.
{"formula": "Y2Co3Si5", "space_group": "Ibam", "property": "relaxed structure and formation energy", "method": {"name": "r²SCAN", "program": "dft", "known_error": "On magnetic metals in our tests, it missed measured formation enthalpies by 0.08 eV per atom and volumes by 2% on average."}, "notes": ["A learned potential took the relaxation's first steps, and DFT finished it. No distortion of lower symmetry was looked for, except any that an order of spins or orbitals brings, so the crystal may be unstable against one.", "The hull is built from a list of measured and predicted phases of these elements, in the same method. Most of those were relaxed by a learned potential and then loosely by DFT, which in a few left the potential's cell as it was.", "In our tests the cohesive energies of 22 transition metals missed by 0.4 eV per atom on average, and a compound carries its elements' errors in proportion.", "The states at the Fermi level are averaged over about 0.1 eV.", "A label such as Co1 counts that element's sites, in the structure's order.", "The formation energy is relative to hcp Y (ferromagnetic in r²SCAN, unlike the real metal; the moments lower it by about 40 meV per atom), ferromagnetic fcc Co (lower in r²SCAN than its usual form) and diamond Si.", "r²SCAN puts the magnetic metals Cr, Fe and Co too low in energy beside many of their compounds, so one that has been made can seem unstable, most of all where that element is among its competing phases. In our tests, the formation energies of CoSb, Co₂P, Zr₂Co, HfCo₂, FeGe, FeSi and Cr₃Si lay about 0.1 to 0.2 eV per atom above measured ones, but those of Pt's alloys with Cr or Fe (CrPt₃, FePt, FePt₃ and Fe₃Pt) lay about as far below.", "r²SCAN can give a metal moments that are too large, or that the real one lacks, and can choose the wrong order."], "caution": "Some of these results are doubtful; see the notes after them.", "structure": {"cell": {"a": 9.453, "b": 11.226, "c": 5.533}, "sites": [["Y", "8j", 0.2343, 0.3664, 0], ["Co", "4a", 0, 0, 0.25], ["Co", "8j", 0.1087, 0.6377, 0], ["Si", "4b", 0.5, 0, 0.25], ["Si", "8g", 0, 0.2281, 0.25], ["Si", "8j", 0.1566, 0.1007, 0]], "relaxed_in": "r²SCAN", "before_relaxation": {"source": "a calculated one from the Materials Project", "space_group": "Ibam", "cell": {"a": 9.527, "b": 11.27, "c": 5.54}, "sites": [["Y", "8j", 0.2338, 0.3662, 0], ["Co", "4a", 0, 0, 0.25], ["Co", "8j", 0.1081, 0.6379, 0], ["Si", "4b", 0.5, 0, 0.25], ["Si", "8g", 0, 0.2264, 0.25], ["Si", "8j", 0.1581, 0.1007, 0]]}}, "values": {"formation_energy_eV_per_atom": -0.708, "energy_above_hull_meV_per_atom": 0, "cohesive_energy_eV_per_atom": 5.28, "band_gap_eV": 0.0, "states_at_fermi_level_per_eV_per_atom": 0.46, "unenhanced_sommerfeld_coefficient_mJ_per_K2_per_mol_of_atoms": 1.08, "density_g_per_cm3": 5.6, "volume_Å3_per_atom": 14.68, "magnetic_order": "ferromagnetic", "kind_of_order_is_decided_in_this_method": true, "net_moment_μB_per_formula_unit": 0.6, "dimensions_of_bonding": 3, "is_polar": false, "nearest_neighbours_Å": {"Co–Si": 2.26, "Y–Si": 2.82}, "neighbours": {"Y": "10 Si at 2.82 to 3.07 Å and 7 Co at 2.97 to 3.27 Å", "Co1": "6 Si (4 at 2.32 and 2 at 2.56 Å), 2 Co at 2.77 Å and 4 Y at 3.24 Å", "Co2": "5 Si (1 at 2.26, 2 at 2.29 and 2 at 2.32 Å) and 5 Y at 2.97 to 3.27 Å", "Si1": "4 Co at 2.32 Å, 2 Si at 2.77 Å and 4 Y at 3.01 Å", "Si2": "3 Co (2 at 2.29 and 1 at 2.56 Å), 4 Si (2 at 2.48 and 2 at 2.77 Å) and 4 Y (2 at 3.04 and 2 at 3.06 Å) [1 more Si at 3.05 Å]", "Si3": "3 Co (1 at 2.26 and 2 at 2.32 Å), 2 Si at 2.48 Å and 4 Y (1 at 2.82, 2 at 2.98 and 1 at 3.07 Å)"}, "shortest_distances_of_other_pairs_Å": {"Y–Y": 3.82}, "lowest_mixture_of_other_formulas": [{"formula": "YCoSi2", "space_group": "P2_1/m", "share_of_atoms": 0.6, "formation_energy_eV_per_atom": -0.752, "structure_is_by_analogy": true}, {"formula": "YCo2Si2", "space_group": "I4/mmm", "share_of_atoms": 0.25, "formation_energy_eV_per_atom": -0.76, "structure_is_from": "the Materials Project"}, {"formula": "CoSi2", "space_group": "Fm-3m", "share_of_atoms": 0.15, "formation_energy_eV_per_atom": -0.401, "structure_is_from": "the Materials Project"}], "energy_above_that_mixture_meV_per_atom": -7}, "notes_on_the_results": {"notes": ["Another structure of this formula, one from the Materials Project in space group C2/c, lies 4 meV per atom below the crystal, which counts as a tie, and has nearly the same volume.", "The relaxed crystal is itself among the listed phases, one from the Materials Project, and the Materials Project or the COD lists a sample in its space group."]}, "run_times": {"relaxation_and_ground_state": ["The learned potential PET-OMat, first guess at the structure, which DFT may not use (20 atoms): 8 s on 4 vCPUs (AMD EPYC).", "r²SCAN single point (20 atoms, 45 k-points, spin-polarised): 37 s on 4 vCPUs (AMD EPYC).", "r²SCAN single point, 12 runs: from 15 s (20 atoms, 192 k-points, light settings) to 6.4 min (40 atoms, 180 k-points, spin-polarised) on 16 vCPUs, summing to 30 min.", "r²SCAN relaxation (20 atoms, 144 k-points, spin-polarised, 7 steps): 3.8 min on 16 vCPUs (AMD EPYC).", "r²SCAN single point with band energies (20 atoms, 360 k-points, bands at 139 k-points, spin-polarised): 2.2 min on 16 vCPUs (AMD EPYC).", "Together these used 9.7 vCPU-hours."]}}